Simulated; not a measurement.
{"formula": "Li7UO6", "space_group": "R3", "property": "magnetic ground state among collinear orders", "method": {"name": "r²SCAN+U (U = 1 eV on uranium)", "program": "dft", "known_error": "On oxides and halides of Ce and uranium we have tested it on only two measured magnets, which are too few to give its error."}, "notes": ["The moments are spins alone, and a site's is that within a sphere whose radius is about 0.4 of its atom's shortest bond.", "The values with spin–orbit coupling rest on a further run, with no atom moved and the spins started along c. All the others leave it out. A small change in an actinide's spin doesn't show that the coupling matters little.", "The moments on uranium are the spins alone, without the orbital moment, which opposes the spin and is usually as large or larger. The real moments on uranium, and their order, may be quite different, or they may vanish.", "In our tests on UO₂, CeO₂ and CeF₃, the gap in r²SCAN+U was about 1 to 3 eV too narrow (against the measured gaps in Chen and Kaltsoyannis, J. Phys. Chem. C 126, 11426, 2022; Lukens et al., Chemical Science, 2023; and Itoh et al., Journal of Luminescence, 2009).", "With spin–orbit coupling a gap in r²SCAN+U is usually too narrow, so it needn't be nearer the real one than the gap without."], "caution": "Some of these results are doubtful; see the notes after them.", "values": {"magnetic_order": "ferromagnetic", "kind_of_order_is_decided_in_this_method": false, "net_moment_μB_per_formula_unit": 1.0, "magnetisation_T": 0.082, "site_moments_μB": {"U": 0.89}, "with_spin_orbit": {"sizes_of_spin_moments_μB": {"U": 0.84}, "net_spin_moment_μB_per_formula_unit": 0.95}, "without_it_on_the_same_k_points": {"sizes_of_spin_moments_μB": {"U": 0.89}, "net_spin_moment_μB_per_formula_unit": 1.0}, "list_of_orders": [{"order": "spins opposed in none of the U–U pairs at 5.64 Å and all at 6.11 Å", "energy_meV_per_magnetic_atom": -0.2}, {"order": "spins opposed in 2/3 of the U–U pairs at 5.64 Å and 2/3 at 6.11 Å", "energy_meV_per_magnetic_atom": -0.1}, {"order": "spins opposed in 2/3 of the U–U pairs at 5.64 Å and 1/3 at 6.11 Å", "energy_meV_per_magnetic_atom": -0.1}, {"order": "parallel spins", "energy_meV_per_magnetic_atom": 0}]}, "structure": {"cell": {"a": 5.638, "c": 15.507}, "sites": [["Li", "3a", 0, 0, 0], ["Li", "9b", 0.0018, 0.3867, 0.4741], ["Li", "9b", 0.0143, 0.7264, 0.5674], ["U", "3a", 0, 0, 0.3557], ["O", "9b", 0.0419, 0.6772, 0.1084], ["O", "9b", 0.0442, 0.3416, 0.9362]], "relaxed_in": "r²SCAN+U (U = 1 eV on uranium)", "starting_structure": "a calculated one from the Alexandria database"}, "ground_state": {"method": "r²SCAN+U", "program": "dft", "energy_above_hull_meV_per_atom": 19}, "notes_on_the_results": {"notes": ["By their coarse meshes of k-points, the list's energies can be several meV off.", "The lowest orders that were compared lie within 1 meV per magnetic atom of each other, so in this method the crystal would order only below about 10 K, if at all, unless other pairs of spins couple more strongly.", "The crystal lies 19 meV per atom above another structure of this formula, one built by analogy with a form of Li₇BiO₆, in space group P1.", "The magnetic order is undecided, since the lowest states are too close to rank with confidence. One of them has opposed spins and no net moment, and the values are for another.", "This is the lowest state found from five collinear starts. The list's distances and energies, per U, are from rougher runs with fewer k-points, on the structure relaxed from parallel spins. With the full k-points, and relaxed only where that promised a gain, the best other state lies within 0.1 meV per U of it. The gap depends on the order: in r²SCAN+U and on the same k-points, another state, with opposed spins and no net moment, has a gap that is 0.07 eV wider. The list leaves out the state without moments, which lies at +864.", "The electrons with a U may settle in several states, and this is the lowest that a search found in this cell."]}}